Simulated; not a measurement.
{"formula": "Sr2Cu6P5", "space_group": "I4/mmm", "property": "optical response and colour of a metal", "method": {"name": "r²SCAN", "program": "dft", "known_error": "In our tests on 21 metals, its reflectance near 633 nm missed the measured one by 4 percentage points in the median, but by 19 to 28 in copper, TiN and AuAl₂, and in an earlier test by 38 in VN."}, "notes": ["The spectrum is that of independent particles, without local fields or spin–orbit coupling. The free electrons' damping isn't calculated, but taken as 0.1 eV. The transitions between bands are smeared by 0.1 eV, and their lifetimes, which would smooth peaks and dips, are left out.", "A reflectance is a flat surface's at normal incidence, and the colour is that of its mirror reflection in daylight. They and ε are means over polarisations. The film is free-standing and has that mean ε, and the sunlight is AM1.5G. The sphere is far smaller than the wavelength, and a value for a range is a mean over photon energy. The dip is the lowest clear local minimum from 390 to 750 nm, and its place is only rough.", "r²SCAN puts the filled d bands of Cu too high, so any transitions from them begin too low, in a true metal by some tenths of an eV.", "The lowest plasmon is taken as the first energy at which ε₁ rises through zero with an ε₂ under 2, or under 5 if that zero is sharp. The strongest peak of energy loss can lie far higher. Over 8 eV ε₁ often grazes zero, so the plasmon can be many eV wide, and another zero could have counted. Its energy hasn't been tested against measurement."], "values": {"unscreened_plasma_energy_of_free_electrons_eV": 3.07, "least_unscreened_plasma_energy_over_polarisations_eV": 2.68, "polarisation_of_plasmon_and_onset": "across c", "lowest_plasmon_eV": 16.53, "interband_onset_eV": null, "reflectance_percent": {"450 nm": 41, "550 nm": 43, "633 nm": 39, "650 nm": 38}, "permittivity_at_633_nm": {"ε1": 10, "ε2": 12}, "dip_in_reflectance": {"wavelength_nm": 430, "reflectance_percent": 39}, "interband_ε2": {"0.5 eV": 24, "0.75 eV": 9.6, "1 eV": 4.3, "1.25 eV": 6.7, "1.5 eV": 9.6, "2 eV": 12, "3 eV": 12, "5 eV": 7.9}, "colour_CIELAB": {"L*": 71, "a*": -4, "b*": 1, "C*": 4}, "sunlight_absorbed_by_an_opaque_piece_percent": 58, "daylight_through_a_10_nm_film_percent": 33, "width_of_hyperbolic_range_eV": 0.0, "absorption_of_a_small_sphere_in_water_um2_per_um3": {"400 to 700 nm": 11, "700 to 1350 nm": 7.4}, "mean_interband_ε2_from_800_to_2500_nm": 9.0}, "structure": {"cell": {"a": 4.093, "c": 24.529}, "sites": [["Sr", "4e", 0, 0, 0.1488], ["Cu", "4d", 0, 0.5, 0.25], ["Cu", "8g", 0, 0.5, 0.0519], ["P", "2a", 0, 0, 0], ["P", "4e", 0, 0, 0.3016], ["P", "4e", 0, 0, 0.3964]], "relaxed_in": "r²SCAN", "starting_structure": "a measured one from the Crystallography Open Database"}, "ground_state": {"method": "r²SCAN", "program": "dft", "energy_above_hull_meV_per_atom": 13, "magnetic_order": "none"}, "notes_on_the_results": {"notes": ["The free electrons' plasma energy is 3.07 eV (3.2 across c and 2.7 along c). The plasmon is given for light polarised across c, where the crystal conducts best. That polarisation's ε₁ first rises through zero at 1.06 eV, but with an ε₂ of 4.9 that is too damped to count as a plasmon. With such a loss a zero counts only if its width is under a fifth of its energy, and this one's is 0.31 eV. The lowest zero that is sharp, or has little loss, is the plasmon at 16.53 eV.", "Up to 8 eV, the mean ε₂ of the transitions between bands has a local peak of 13 at 2.5 eV. For light polarised across c, the ε₂ of the transitions between bands is already over 1 at 0.3 eV, the lowest energy that is looked at, so no onset is given. A clear window, in which it stays under 1 just above the plasmon, is looked for only where the plasmon lies under 5 eV.", "At 633 nm, by axis, ε is 11 + 5.8i across c and 9.4 + 25i along c. Depending on the polarisation, it reflects 32% across c and 53% along c, a contrast of 20 points by the unrounded values.", "Between 0.5 and 5 eV, a small sphere of it in water absorbs with its most prominent peak at 0.96 eV, where its cross-section for each volume is 15 μm² per μm³ and ε is −3.7 + 6.1i for the polarisation that absorbs most. By 5 eV that cross-section has risen further, to 57. The sphere's plasmon needs ε₁ near −3.5 and a small ε₂.", "From 3.61 eV to 4.12 eV, ε₁ is negative for one polarisation and positive for another, and that is the widest of several such stretches. But to count as hyperbolic it has to be larger in size than ε₂ in both, and no such range is 0.05 eV wide. Within that stretch it comes nearest at 3.80 eV, where ε is 2.9 + 11i across c and −0.85 + 10i along c."]}, "run_times": {"this_property": ["r²SCAN single point with independent-particle optics (13 atoms, 288 k-points, 72 empty bands): 23 min on 4 vCPUs (AMD EPYC)."]}}